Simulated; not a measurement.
{"formula": "Y2Ti4O11", "space_group": "C2/c", "property": "electronic permittivity and Born charges", "method": {"name": "HSE06 perturbation theory, with the ions held, on the structure from r²SCAN", "program": "dft", "known_error": "In our tests of HSE06 on 19 crystals without moments, the electronic permittivity was typically 2% from the measured one, and at worst 35% too low."}, "notes": ["Those differ slightly, which adds to the error of any difference between the runs, and can by itself fail a check.", "The indices and the reflectance, at normal incidence, hold well below the gap and above the vibrations, and the polarisability is by Clausius and Mossotti's relation. A single permittivity is a mean over directions, and the single index and the reflectance follow from the mean electronic permittivity. The principal indices are listed lowest first, and the birefringence is their spread.", "Tensors have x along a and y in the plane of a and b, and a Born tensor is that of the atom at its site's listed position, with a row for each direction of the field. An element's sites are numbered in the structure's order.", "The structure's stability wasn't tested in HSE06.", "The remaining notes are on the crystal's structure and ground state.", "In a wide-gap oxide of Ti, V, Nb, Ta, Mo or W, the gap in r²SCAN is typically 0 to 15% below the measured edge of absorption, by our tests."], "caution": "Some of these results are doubtful; see the notes after them.", "values": {"electronic_permittivity": 4.52, "refractive_index": 2.13, "principal_refractive_indices": [2.047, 2.165, 2.166], "birefringence": 0.119, "reflectance_below_the_gap": 0.13, "electronic_polarisability_Å3_per_formula_unit": 25.5, "electronic_permittivity_tensor": [[4.28, 0, -0.19], [0, 4.69, 0], [-0.19, 0, 4.6]], "born_charges_e": [{"site": "Y", "mean": 4.15, "tensor": [[4.29, -0.55, 0.12], [-0.11, 3.96, -0.46], [0.33, 0.06, 4.19]]}, {"site": "Ti1", "mean": 5.19, "tensor": [[4.55, 0.2, -0.58], [0.16, 5.69, 0.4], [-1.07, 0.74, 5.34]]}, {"site": "Ti2", "mean": 4.65, "tensor": [[3.95, 0.33, -0.36], [0.26, 5.12, 0.68], [-0.06, -0.01, 4.88]]}, {"site": "O1", "mean": -2.61, "tensor": [[-1.62, 0, -0.15], [0, -2.87, 0], [-0.21, 0, -3.33]]}, {"site": "O2", "mean": -2.69, "tensor": [[-2.09, 0.47, -0.25], [0.72, -3.17, 1.42], [-0.33, 1.58, -2.81]]}, {"site": "O3", "mean": -2.52, "tensor": [[-2.44, 0.98, 0.75], [1.08, -2.11, 0.25], [0.86, 0.06, -3.02]]}, {"site": "O4", "mean": -2.58, "tensor": [[-1.94, 0.79, -0.09], [0.84, -3.02, -0.34], [-0.02, -0.11, -2.78]]}, {"site": "O5", "mean": -2.58, "tensor": [[-2.52, 0.06, -0.02], [0.05, -3.18, -0.64], [-0.05, -0.82, -2.04]]}, {"site": "O6", "mean": -2.31, "tensor": [[-2.98, -0.87, 0.51], [-0.87, -1.85, -0.44], [0.45, -0.37, -2.09]]}]}, "structure": {"cell": {"a": 13.288, "b": 5.041, "c": 12.508, "beta": 109}, "sites": [["Y", "8f", 0.197, 0.0093, 0.095], ["Ti", "8f", 0.0308, 0.4486, 0.9027], ["Ti", "8f", 0.1134, 0.0583, 0.3104], ["O", "4e", 0, 0.3473, 0.25], ["O", "8f", 0.0467, 0.1384, 0.6664], ["O", "8f", 0.0698, 0.3452, 0.0568], ["O", "8f", 0.1398, 0.2682, 0.4442], ["O", "8f", 0.1621, 0.2381, 0.9018], ["O", "8f", 0.2223, 0.1817, 0.2762]], "relaxed_in": "r²SCAN", "starting_structure": "a guess, made by putting other elements into another crystal's structure, and relaxing or resizing it with learned potentials"}, "ground_state": {"method": "r²SCAN", "program": "dft", "energy_above_hull_meV_per_atom": 3, "magnetic_order": "none"}, "notes_on_the_results": {"notes": ["The field's k-mesh was a little too coarse. So HSE06's response is corrected by two thirds of the change that r²SCAN shows from that mesh to a converged one, since HSE06's electronic permittivity changed by about that share in our tests. Uncorrected, the mean electronic permittivity is 4.50."]}, "run_times": {"this_property": ["HSE06 single point (34 atoms, 9 k-points): 28 s on 16 vCPUs (AMD EPYC).", "HSE06 DFPT permittivity and Born charges with their ground state (34 atoms, 9 k-points): 17 min on 16 vCPUs (AMD EPYC).", "r²SCAN DFPT permittivity and Born charges with their ground state (34 atoms, 9 k-points): 1.7 min on 16 vCPUs (AMD EPYC).", "r²SCAN DFPT permittivity and Born charges with their ground state (34 atoms, 30 k-points, further k-points of its own for the field's response): 26 s on 16 vCPUs (AMD EPYC).", "Together these used 5.2 vCPU-hours."]}}